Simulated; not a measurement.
{"material": "amorphous Hf₈₆Zr₁₄ oxynitride with 20% N", "family": "amorphous high-κ oxides", "design": {"base": "Hf", "second": "Zr", "second_percent": 14, "third": null, "third_percent": 0, "fourth": null, "fourth_percent": 0, "nitrogen": 20}, "nominal_atomic_percent": {"Hf": 30.52, "N": 12.9, "O": 51.61, "Zr": 4.97}, "method": "The learned potential PET-MAD-S 1.6 cooled 6 melts of about 100 atoms (starting temperature 4300 to 4500 K) at 94 to 300 K/ps, with its pressure corrected to DFT's, to 45% of their starting temperature, and then to 300 K in a few ps. r²SCAN+rVV10 then relaxed each glass's atoms and volume at 0 K. Springs kept the hot anions from pairing. So fast a quench leaves more disorder than a real glass has, and the composition may really crystallise or unmix. VASP then calculated the cells in r²SCAN+rVV10 at one k-point, without spin. A cell counts as relaxed if no force is over 0.15 eV/Å. A learned potential proposes how the ions follow a strain or a field, and directions in which it slides are pinned. That can leave one cell's modulus a fifth too high. The moduli are Voigt's averages, an upper bound. Neighbours are counted within 1.32 times the cation's usual distance to its three nearest anions, and their means are over the cations. The mean bond length averages each kind of bond's median. The formation energy is from the elements' crystals and molecules, whose runs had their own cutoff and k-meshes, with no correction. The electrons' responses are plain r²SCAN's. The spectrum is of independent electrons on a finer mesh, with the empty bands raised by HSE06's shift. Tauc's line is fitted where α is 30,000 to 200,000 per cm, and no gap is given where it ends well below the cells' lowest transitions. The index is at 633 nm, from ε∞ in a finite field, with that spectrum's dispersion.", "check_against_measurements": {"summary": "Against measurements on dense films and bulk glasses of oxides and oxynitrides, this method's mean error, and its root-mean-square error in a change, were: density 1% low and 5% (45 cases); Young's modulus 18% low and 21% (29 cases); index 1% high and 3% (34 cases); dielectric constant κ 3% low and 37% (76 cases); Tauc gap 13% low and 23% (31 cases, and 1 with no value). Over amorphous materials of all sorts, they were 1% high and 2% for 50 bond lengths, and 1% high and 13% for 53 coordination numbers. No formation energy or thermal conductivity was compared.", "properties": {"density": {"bar": "met", "least_change_taken_as_resolved": "12%"}, "Young's modulus": {"bar": "missed, with an error in a change of 21% (23% among films), against a bar of 11% and 64% for predicting no change", "least_change_taken_as_resolved": "26%"}, "refractive index": {"bar": "missed, with an error in a change of 4.1% among films, against a bar of 3.5% and 19% for predicting no change", "least_change_taken_as_resolved": "7%"}, "dielectric constant κ": {"bar": "missed, with an error in a change of 37% (45% among films), against a bar of 15% and 90% for predicting no change", "least_change_taken_as_resolved": "57%"}, "Tauc gap": {"bar": "missed, with an error in a change of 23%, against a bar of 9% and 39% for predicting no change", "least_change_taken_as_resolved": "26%"}, "mean bond length": {"bar": "missed, with an error in a change of 2.7% among films, against a bar of 2% and 22% for predicting no change", "least_change_taken_as_resolved": "4%"}, "mean coordination number": {"bar": "missed, with an error in a change of 13% (15% among films), against a bar of 10% and 69% for predicting no change", "least_change_taken_as_resolved": "17%"}}}, "density_g_per_cm3": {"mean": 9.039, "standard_error": 0.087, "cells": 6}, "youngs_modulus_gpa": {"mean": 144.44, "standard_error": 1.831, "cells": 6}, "refractive_index": {"mean": 2.267, "standard_error": 0.016, "cells": 4}, "static_dielectric_constant": {"mean": 22.835, "standard_error": 0.828, "cells": 4}, "tauc_gap_ev": {"mean": 3.681, "standard_error": 0.167, "cells": 4}, "mean_coordination": {"mean": 6.117, "standard_error": 0.043, "cells": 6}, "mean_bond_length_angstrom": {"mean": 2.122, "standard_error": 0.002, "cells": 6}, "formation_energy_ev_per_atom": {"mean": -3.264, "standard_error": 0.009, "cells": 6}, "reuss_lower_bound_on_youngs_modulus_gpa": 125.767, "neighbours": {"Hf": {"N": {"number": 1.413, "median_distance_angstrom": 2.127}, "O": {"number": 4.701, "median_distance_angstrom": 2.117}}, "N": {"Hf": {"number": 3.333, "median_distance_angstrom": 2.127}, "Zr": {"number": 0.449, "median_distance_angstrom": 2.164}}, "O": {"Hf": {"number": 2.781, "median_distance_angstrom": 2.117}, "Zr": {"number": 0.479, "median_distance_angstrom": 2.136}}, "Zr": {"N": {"number": 1.167, "median_distance_angstrom": 2.164}, "O": {"number": 4.967, "median_distance_angstrom": 2.136}}}, "spectrum": {"note": "Near and below the gap it includes the defect states that so fast a quench leaves.", "photon_energy_ev": [2.7, 3.2, 3.7, 4.2, 4.7, 5.2, 5.7, 6.2, 6.7], "epsilon_2": [0.0, 0.0, 0.033, 0.369, 0.9, 1.9, 2.868, 3.898, 4.743]}, "notes_on_the_results": {"remarks": ["2 of the 6 melts showed Bragg peaks at first, and ended amorphous only when cooled again, faster.", "HSE06's highest filled and lowest empty levels at Γ, which may be a defect's, lie 3.98, 3.67, 3.96, 3.48 eV apart in the cells. It puts the six levels on each side of the gap 0.88 eV further apart, on average, than r²SCAN does.", "Tauc's line is fitted to the cells' mean r²SCAN spectrum of independent electrons, raised by that much, where α is 30,000 to 200,000 cm⁻¹. α first reaches 10,000 cm⁻¹ at 4.00 eV and 100,000 cm⁻¹ at 4.85 eV.", "The cells' own indices are 2.258, 2.275, 2.230, 2.305, and those cells' mean density is 9.091 g/cm³."]}, "run_times": ["melt and quench on the learned potential PET-MAD-S 1.6 (with VASP's single points, to correct its pressure), 6 runs (96 to 104 atoms): 6,349 to 11,023 s each on 4 vCPUs (AMD EPYC).", "r²SCAN+rVV10 relaxation in VASP, 6 runs (96 to 104 atoms): 340 to 1,655 s each on 16 vCPUs (AMD EPYC, Intel Xeon).", "r²SCAN response to a field in VASP, 4 runs (96 to 104 atoms): 1,738 to 2,357 s each on 16 vCPUs (AMD EPYC).", "r²SCAN+rVV10 force constants in VASP, 4 runs (96 to 104 atoms): 607 to 837 s each on 16 vCPUs (AMD EPYC).", "r²SCAN+rVV10 elastic constants in VASP, 6 runs (96 to 104 atoms): 783 to 1,286 s each on 16 vCPUs (AMD EPYC, Intel Xeon).", "HSE06 levels in VASP, 4 runs (96 to 104 atoms): 157 to 359 s each on 16 vCPUs (AMD EPYC, Intel Xeon).", "r²SCAN optical spectrum in VASP, 4 runs (96 to 104 atoms): 561 to 1,000 s each on 16 vCPUs (AMD EPYC, Intel Xeon)."]}